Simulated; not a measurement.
{"formula": "Ni2PdSe4", "space_group": "Fd-3m", "property": "relaxed structure and formation energy", "method": {"name": "r²SCAN", "program": "dft", "known_error": "On magnetic metals in our tests, it missed measured formation enthalpies by 0.08 eV per atom and volumes by 2% on average. Its competing phases and elements may have used any of our builds. Put on one zero, their energies agreed within 0.13 meV per atom in nine of ten, but about one magnetic run in fifty ended in another state."}, "notes": ["A learned potential took the relaxation's first steps, and DFT finished it. No distortion of lower symmetry was looked for, except any that an order of spins or orbitals brings, so the crystal may be unstable against one.", "The hull is built from a list of measured and predicted phases of these elements, in the same method. Most of those were relaxed by a learned potential and then loosely by DFT, which in a few left the potential's cell as it was.", "In our tests the cohesive energies of 22 transition metals missed by 0.4 eV per atom on average, and a compound carries its elements' errors in proportion.", "The states at the Fermi level are averaged over about 0.1 eV.", "The formation energy is relative to ferromagnetic fcc Ni, fcc Pd (ferromagnetic in r²SCAN, unlike the real metal; the moments lower that metal by about 10 meV per Pd atom) and trigonal Se.", "Our list of phases has no other structure of this formula, so none was compared."], "caution": "Some of these results are doubtful; see the notes after them.", "structure": {"origin_choice": 2, "cell": {"a": 10.153}, "sites": [["Ni", "16c", 0, 0, 0], ["Pd", "8b", 0.375, 0.375, 0.375], ["Se", "32e", 0.2361, 0.2361, 0.2361]], "relaxed_in": "r²SCAN", "before_relaxation": {"source": "a calculated one from the Alexandria database", "space_group": "Fd-3m", "origin_choice": 2, "cell": {"a": 10.238}, "sites": [["Ni", "16c", 0, 0, 0], ["Pd", "8b", 0.375, 0.375, 0.375], ["Se", "32e", 0.2356, 0.2356, 0.2356]]}}, "values": {"formation_energy_eV_per_atom": -0.352, "energy_above_hull_meV_per_atom": 13, "cohesive_energy_eV_per_atom": 3.71, "band_gap_eV": 0.0, "states_at_fermi_level_per_eV_per_atom": 0.45, "unenhanced_sommerfeld_coefficient_mJ_per_K2_per_mol_of_atoms": 1.06, "density_g_per_cm3": 6.85, "volume_Å3_per_atom": 18.69, "magnetic_order": "ferromagnetic", "kind_of_order_is_decided_in_this_method": true, "net_moment_μB_per_formula_unit": 0.43, "dimensions_of_bonding": 3, "is_polar": false, "nearest_neighbours_Å": {"Ni–Se": 2.41, "Pd–Se": 2.44}, "neighbours": {"Ni": "6 Se at 2.41 Å [NiSe₆ octahedron, angles 83 to 97°]", "Pd": "4 Se at 2.44 Å [PdSe₄ tetrahedron]", "Se": "3 Ni at 2.41 Å and 1 Pd at 2.44 Å"}, "shortest_distances_of_other_pairs_Å": {"Ni–Ni": 3.59}, "lowest_mixture_of_other_formulas": [{"formula": "Ni3Se4", "space_group": "Fd-3m", "share_of_atoms": 0.667, "formation_energy_eV_per_atom": -0.368, "structure_is_from": "the Materials Project"}, {"formula": "PdSe", "space_group": "P4_2/m", "share_of_atoms": 0.191, "formation_energy_eV_per_atom": -0.389, "structure_is_from": "the Materials Project"}, {"formula": "PdSe2", "space_group": "Pbca", "share_of_atoms": 0.143, "formation_energy_eV_per_atom": -0.325, "structure_is_from": "the Materials Project"}], "energy_above_that_mixture_meV_per_atom": 13}, "notes_on_the_results": {"notes": ["Through its 6 Se, Ni shares edges with 6 Ni, and corners with 6 Pd. Through its 4 Se, Pd shares corners with 12 Ni.", "DFT often gives a metal weak moments that the real one lacks, so this one's may not be real."]}, "run_times": {"relaxation_and_ground_state": ["The learned potential PET-OMat, first guess at the structure, which DFT may not use (14 atoms): 9 s on 4 vCPUs (AMD EPYC).", "r²SCAN single point, 5 runs (14 atoms): from 10 s (6×6×6 k-mesh, light settings) to 35 s (7×7×7 k-mesh, spin-polarised) on 4 vCPUs (AMD EPYC), summing to 1.8 min.", "r²SCAN single point, 3 runs (spin-polarised, light settings): from 17 s (14 atoms, 6×6×6 k-mesh) to 47 s (28 atoms, 108 k-points) on 16 vCPUs (AMD EPYC), summing to 1.7 min.", "r²SCAN relaxation (14 atoms, 6×6×6 k-mesh, 5 steps): 9 s on 16 vCPUs (AMD EPYC).", "r²SCAN single point with band energies (14 atoms, 7×7×7 k-mesh, bands at 47 k-points, spin-polarised): 24 s on 16 vCPUs (AMD EPYC).", "Together these used 44 vCPU-minutes."]}}